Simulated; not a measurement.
{"formula": "SrNiCuSi", "space_group": "P-6m2", "property": "Bader charges", "method": {"name": "r²SCAN, with Bader's analysis of the density", "program": "our DFT code", "known_error": "In our tests on over 100 crystals, our DFT code's and VASP's mean charges of an element differed by 0.01 e in the median, and by about 0.3 e at most, in perchlorates, where our DFT code's match a calculation with all the electrons."}, "notes": ["A Bader charge is not an oxidation state: in a salt it's usually smaller, and in an alloy it also counts how the atoms share the space.", "Our own script averages the atoms' charges, and gives any maximum of the density on a bond between two like atoms of a non-metal or metalloid to those atoms.", "Electrons between the atoms, as in an electride, count as an atom's unless the density has a maximum there."], "values": {"mean_charges_e": {"Sr": 1.35, "Ni": -0.61, "Cu": -0.43, "Si": -0.31}, "mean_basin_volumes_Å3": {"Sr": 20.3, "Ni": 17.2, "Cu": 17.1, "Si": 20.9}}, "structure": {"cell": {"a": 4.061, "c": 10.578}, "sites": [["Sr", "1a", 0, 0, 0], ["Sr", "1d", "1/3", "2/3", 0.5], ["Ni", "2g", 0, 0, 0.2786], ["Cu", "2h", "1/3", "2/3", 0.213], ["Si", "2i", "2/3", "1/3", 0.2589]], "relaxed_in": "r²SCAN", "starting_structure": "a calculated one from the Open Quantum Materials Database"}, "ground_state": {"method": "r²SCAN", "program": "our DFT code", "energy_above_hull_meV_per_atom": 7, "magnetic_order": "none"}, "run_times": {"this_property": ["Our DFT code, r²SCAN single point with Bader charges (8 atoms, 720 k-points): 52 s on 4 vCPUs (Intel Xeon)."]}}